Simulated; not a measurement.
{"formula": "PtGe", "space_group": "Pnma", "property": "thermal expansion", "method": {"name": "the quasi-harmonic approximation to first order (Grüneisen's relation), by finite displacements in r²SCAN", "program": "The DFT code for the forces and stresses, with our own scripts for the phonons and their sums", "known_error": "In our test of r²SCAN on 24 metals, mostly elements, the mean coefficient near 300 K was typically 10% from the measured one, and nine in ten were within 27%, while along an axis r²SCAN and PBEsol differed by up to 7 × 10⁻⁶/K in seven metals, and by 17 in a layered one."}, "notes": ["The phonons are frozen waves at 4 special wavevectors, in supercells of up to 16 atoms, with the crystal pulled and pushed by up to 0.8%.", "The modes and the stiffness are kept as at 0 K, so above 300 K a real crystal's coefficient usually rises further than these do.", "The full quasi-harmonic approximation, which lets the crystal soften as it swells, is no surer than the first order. Here the full approximation takes each frequency as a straight line in the strain. In our test on seven cubic crystals, a fifth to a third of its rise over the first-order value came from that simplification.", "In our test, a finer set of wavevectors typically moved the Grüneisen parameter of a group of modes by under 0.1, but by up to 0.4, and its mean frequency by up to 6%.", "The listed modes are at the volume of 0 K, and their Grüneisen parameters are for pressure from all sides. A single mode's is less sure than a group's, above all at a low frequency.", "In a metal the axes are much less sure than their mean.", "Left out are defects, melting and other changes of phase, and any anharmonicity beyond the modes' shift with strain.", "A mean coefficient is over the directions, and at one temperature unless a range is named. The bulk moduli are Reuss's bound. Those at 0 and 300 K are the static lattice's at those temperatures' volumes, so they have only the softening that comes from swelling. The modes are grouped by frequency, and their Grüneisen parameters are weighted by heat capacity. Those, the thermal pressures and any compliances are at the volume of 0 K with zero-point motion, and the mean coefficient is the thermal pressure over three times the modulus there.", "Wavevectors q are in the reciprocal axes of the conventional cell.", "The values leave out spin–orbit coupling."], "caution": "Some of these results are doubtful; see the notes after them.", "values": {"mean_linear_expansion_at_300_K_1e-6_per_K": 11.9, "expansion_by_axis_at_300_K_1e-6_per_K": {"a": 10.0, "b": 9.4, "c": 16.3}, "thermal_pressure_by_axis_at_300_K_MPa_per_K": {"a": 5.5, "b": 5.3, "c": 5.9}, "compliances_at_0_K_per_TPa": {"S11": 7.32, "S22": 7.67, "S33": 6.94, "S12": -3.17, "S13": -2.3, "S23": -2.3}, "mean_linear_expansion_by_temperature_1e-6_per_K": {"100 K": 9.2, "200 K": 11.4, "300 K": 11.9, "400 K": 12.1, "500 K": 12.2, "700 K": 12.3, "1000 K": 12.4, "1300 K": null}, "mean_linear_expansion_from_300_to_1000_K_1e-6_per_K": 12.3, "fully_quasi_harmonic_expansion_at_300_K_1e-6_per_K": 13.1, "electrons_part_of_expansion_1e-6_per_K": 0.1, "mean_gruneisen_parameter_at_300_K": 2.3, "mean_frequency_by_third_of_the_modes_cm-1": {"lowest": 70, "middle": 128, "highest": 214}, "gruneisen_parameter_by_third_of_the_modes": {"lowest": 2.6, "middle": 2.6, "highest": 1.7}, "part_of_mean_expansion_by_third_of_the_modes_1e-6_per_K": {"lowest": 4.6, "middle": 4.5, "highest": 2.8}, "thermal_pressure_at_300_K_MPa_per_K": 5.6, "zero_point_swelling_percent_of_volume": 0.34, "volume_at_300_K_Å3_per_atom": 16.61, "density_at_300_K_g_per_cm3": 13.38, "static_bulk_modulus_GPa": 159, "bulk_modulus_at_0_K_GPa": 156, "bulk_modulus_at_300_K_GPa": 150, "heat_capacity_at_constant_pressure_at_300_K_J_per_K_mol_atoms": 24.7, "specific_heat_at_300_K_J_per_g_K": 0.184, "electrons_part_of_heat_capacity_J_per_K_mol_atoms": 0.2, "calculated_wavevectors": [{"at": "q = (0, 0, 1/2)", "percent_of_zone": 25.0, "modes_as_cm-1_and_gruneisen_parameter": [[44, 2.0], [44, 2.0], [56, 2.2], [56, 2.2], [65, 4.8], [65, 4.8], [90, 3.0], [90, 3.0], [98, 2.4], [98, 2.4], [115, 2.4], [115, 2.4], [144, 2.5], [144, 2.5], [169, 2.7], [169, 2.7], [177, 1.86], [177, 1.86], [183, 2.22], [183, 2.22], [229, 1.42], [229, 1.42], [243, 1.33], [243, 1.33]]}, {"at": "q = (1/2, 0, 1/2)", "percent_of_zone": 25.0, "modes_as_cm-1_and_gruneisen_parameter": [[49, 2.7], [49, 2.7], [66, 3.0], [66, 3.0], [67, 4.2], [67, 4.2], [68, 1.9], [68, 1.9], [104, 2.8], [104, 2.8], [110, 2.1], [110, 2.1], [150, 2.9], [150, 2.9], [165, 2.9], [165, 2.9], [176, 2.03], [176, 2.03], [186, 2.09], [186, 2.09], [228, 1.27], [228, 1.27], [245, 1.36], [245, 1.36]]}, {"at": "q = (0, 1/2, 1/2)", "percent_of_zone": 25.0, "modes_as_cm-1_and_gruneisen_parameter": [[64, 2.6], [64, 2.6], [73, 0.9], [73, 0.9], [87, 1.8], [87, 1.8], [93, 3.0], [93, 3.0], [105, 1.9], [105, 1.9], [127, 2.2], [127, 2.2], [133, 3.2], [133, 3.2], [144, 3.0], [144, 3.0], [197, 2.12], [197, 2.12], [214, 1.82], [214, 1.82], [228, 1.55], [228, 1.55], [237, 1.45], [237, 1.45]]}, {"at": "q = (1/2, 1/2, 1/2)", "percent_of_zone": 25.0, "modes_as_cm-1_and_gruneisen_parameter": [[71, 2.1], [71, 2.1], [71, 2.1], [71, 2.1], [79, 2.4], [79, 2.4], [79, 2.4], [79, 2.4], [104, 2.1], [104, 2.1], [104, 2.1], [104, 2.1], [139, 3.2], [139, 3.2], [139, 3.2], [139, 3.2], [209, 1.85], [209, 1.85], [209, 1.85], [209, 1.85], [231, 1.51], [231, 1.51], [231, 1.51], [231, 1.51]]}]}, "measured": ["Measured: volume 16.14 Å³/atom (diffraction).", "Measured: volume 16.08 Å³/atom (diffraction)."], "structure": {"cell": {"a": 5.777, "b": 3.712, "c": 6.125}, "sites": [["Pt", "4c", 0.003, 0.25, 0.1935], ["Ge", "4c", 0.3131, 0.25, 0.9129]], "relaxed_in": "r²SCAN", "starting_structure": "a measured one from the Crystallography Open Database"}, "ground_state": {"method": "r²SCAN", "program": "dft", "energy_above_hull_meV_per_atom": 0, "magnetic_order": "none"}, "notes_on_the_results": {"notes": ["The wavevectors were chosen by the learned potentials PET-OMAD and PET-MAD, which give 11.7 and 13.3 × 10⁻⁶/K for the mean coefficient at 300 K, on structures that the potentials relaxed and DFT didn't. To judge by them, this set may miss the mean coefficient by 0.7 × 10⁻⁶/K, and an axis by 1.9.", "By 1300 K its length along an axis has changed by over 1.7%, beyond which this first-order theory isn't trusted. At face value, and if the crystal stays solid, its mean coefficient is 12.5 × 10⁻⁶/K at 1300 K, which isn't counted as a result.", "No mode at these wavevectors has a negative Grüneisen parameter.", "In DFT the crystal has no imaginary mode at the wavevectors that were calculated for these numbers, near the volume that zero-point motion gives it. The electrons are smeared by 0.25 eV, which can hide an instability that comes from states near the Fermi level. The crystal is stable throughout the zone in the learned potentials PET-OMAD, PET-MAD and PET-OMat, on structures that the potentials relaxed and DFT didn't.", "A separate calculation of its harmonic spectrum, by frozen waves, found no imaginary mode at its own wavevectors."]}, "run_times": {"this_property": ["The learned potential PET-OMAD, relaxation, and quasi-harmonic phonons in supercells (8-atom unit cell): 1.7 min on 4 vCPUs (AMD EPYC).", "The learned potential PET-MAD, relaxation, and quasi-harmonic phonons in supercells (8-atom unit cell): 2.8 min on 4 vCPUs (AMD EPYC).", "The learned potential PET-OMat, relaxation, and quasi-harmonic phonons in supercells (8-atom unit cell): 1.8 min on 4 vCPUs (AMD EPYC).", "r²SCAN single point, 24 runs (8 atoms, 648 k-points): 24 to 31 s each on 4 vCPUs (AMD EPYC), summing to 11 min.", "r²SCAN single point, 84 runs (16 atoms): from 11 s (96 k-points) to 29 s (5×5×5 k-mesh) on 16 vCPUs (AMD EPYC), summing to 27 min.", "Together these used 8.2 vCPU-hours."]}}